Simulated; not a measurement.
{"about": "The threshold displacement energy is the least kinetic energy that one atom of a crystal has to be given for a defect to be left behind. It decides which ions and electrons damage the crystal in plasma etching, ion implantation and electron microscopy, and it depends strongly on the direction of the kick.", "case": "O, bonded to 6 Mg, in MgO (rock salt structure), kicked in one direction (random direction 3, along [0.59 −0.85 −1], 46° from pointing at a bonded neighbour)", "series": ["Displacing O, bonded to 6 Mg, in MgO (rock salt structure), as the kick's direction (indexed in cubic axes) changes", "Displacing an atom X, bonded to 6 A, in crystals AX of the rock salt structure, with the kick's direction fixed (random direction 3, along [0.59 −0.85 −1], 46° from pointing at a bonded neighbour), as the crystal changes"], "method": "Born–Oppenheimer molecular dynamics in r²SCAN, in VASP (plane waves to 400 eV, the PAW files Mg, O_GW_new, the Γ point alone, no spin, and Gaussian smearing of 0.1 eV), in a cell of 184 atoms at the lattice constants of r²SCAN. One atom of the relaxed crystal is given the kick, and our own velocity Verlet integrator moves the atoms on VASP's forces. Friction on the half of the atoms that lie farthest from the kick stands in for the rest of the crystal. A trajectory ends once every atom is back on a site of its own element, though not necessarily its first one, or once the damage has stopped changing. What is left is then relaxed, and counts as damage if an atom is still out of place and the cell lies over 0.5 eV above the perfect one. The kick is raised in strides of 20%, or more while no atom gets far, and the first stride that leaves damage is halved. Where an atom first went over 1.8 bonds and came back, at under two thirds of the threshold, the kicks 9.5% on either side are tried too.", "limits": "The nuclei are classical and start at rest, with no thermal or zero-point motion, which would blur the threshold. The electrons stay in their lowest state without spin, so excited states and doping play no part. The cell as a whole is neutral, though a vacancy and an interstitial in it can take opposite charges. Damage counts as lasting if it's still there at the end, however small the barrier to its healing, so much of it may not survive at room temperature. A stronger kick doesn't always leave more damage, and a narrow window of damage can be missed between the kicks that were tried, or below them.", "tests_of_the_method": "The cell's size, the friction and the rules for ending a trajectory were tested without DFT, on 180 thresholds in eight classical models of Si, diamond, SiC, GaN, CdTe, quartz and MgO, against longer runs in cells of about 4,000 atoms with no friction, and with the damage relaxed in both. Of the thresholds for any damage, 60% were the same and 86% within 20%, but 8% differed by over a factor of 1.5, and those for a vacancy and an interstitial did about as well. In the same models a search in steps of 9.5% found a lower window of damage in a tenth of the cases, a median 30% lower. The PAW files' errors at short range are from two free atoms' energy in r²SCAN, in VASP at 400 eV, less that with all electrons, in PySCF. Of 24 relaxed vacancy–interstitial pairs that were drawn at random (in Al2O3, AlN, GaAs, Ge, MgO, Si3N4, SiC, SiGe, SiO2), and run for 0.5 ps at about 250 K, 24 lasted. ", "lab_check": "In oxides this method missed its check against measurements. It sets r²SCAN's least threshold for a vacancy and an interstitial, over 10 to 16 directions, against one study's least threshold for each atom, as measured by irradiation with electrons: Al in Al2O3, 16.4 against 18 eV (−9%, Radiation Effects 74, 181 (1983)); O in Al2O3, 21.6 against 76 eV (−72%, Radiation Effects 74, 181 (1983)); O in MgO, 19.7 against 49 eV (−60%, J. Chem. Phys. 90, 807 (1989)). Other measurements for O in Al2O3 run from 40 to 90 eV. The median error is 60%, against a pass mark of 25%. Of the 3 pairs whose measured values differ by a factor of 1.5 or more, 3 are in the right order, against a mark of 80%, and the error in their log ratios is 81% of those ratios' size, against a mark of 50%. That is 3 of the 6 atoms that were planned, and the rest were left out for their cost and their little use in chips. Our damage may be among any element and has to last only a picosecond or less, whereas a measurement is put down to one element, and sees only defects that last far longer. The cause of the miss isn't known. These lowest pairs were each run for 0.5 ps at about 280 K and at 890 K. That of O in Al2O3 healed in one of its two runs, but the next lowest, at 23.7 eV, lasted, as did the other two.", "crystal_in_r²SCAN": {"name": "MgO (rock salt structure)", "axes_in_which_directions_are_indexed_Å": {"a": [4.195, 0.0, 0.0], "b": [0.0, 4.195, 0.0], "c": [0.0, 0.0, 4.195]}, "volume_per_atom_Å³": 9.23, "masses_Da": {"Mg": 24.3, "O": 16.0}, "shortest_distance_between_the_supercell's_images_Å": 12.9, "the_struck_atom's_bonds_Å": {"Mg": [2.1, 2.1, 2.1, 2.1, 2.1, 2.1]}, "the_struck_atom's_Bader_charge": -1.66, "mean_Bader_charges": {"Mg": 1.66, "O": -1.66}}, "direction": {"name": "random direction 3, along [0.59 −0.85 −1], 46° from pointing at a bonded neighbour", "unit_vector": [0.407, -0.593, -0.694], "atoms_near_its_line": [{"element": "Mg", "ahead_Å": 0.85, "aside_Å": 1.92}, {"element": "Mg", "ahead_Å": 1.24, "aside_Å": 1.69}, {"element": "Mg", "ahead_Å": 1.46, "aside_Å": 1.51}, {"element": "O", "ahead_Å": 2.1, "aside_Å": 2.1}, {"element": "O", "ahead_Å": 2.31, "aside_Å": 1.86}, {"element": "O", "ahead_Å": 2.7, "aside_Å": 1.23}, {"element": "Mg", "ahead_Å": 3.55, "aside_Å": 0.75}, {"element": "O", "ahead_Å": 4.8, "aside_Å": 1.83}]}, "threshold_displacement_energy_in_r²SCAN": {"for_any_lasting_damage": {"eV": 34.2, "between_eV": [32.6, 35.7]}, "for_a_vacancy_and_an_interstitial": {"eV": 34.2, "between_eV": [32.6, 35.7]}, "about": "Each is the middle of the two kicks that it lies between. The second needs an empty site: one that is left over when as many sites as possible are each given an atom of their own, within 0.8 of their shortest bond, or 0.65 for an atom of another element that has a nearer site. The second is usually sought up to three times the first, or 153 eV. The first also counts switched bonds and swapped atoms, if they cost over 0.5 eV. Either counts damage among any of the crystal's elements, and not only the struck one."}, "kicks_tried_in_r²SCAN": [{"kick_eV": 11.9, "outcome": "no damage: the crystal healed", "farthest_move_of_the_struck_atom_Å": 1.58, "most_kinetic_energy_of_another_atom_eV": 1.1, "fs": 95, "steps": 41, "drift_in_energy_as_percent_of_the_kick": 2.9}, {"kick_eV": 14.3, "outcome": "no damage: the crystal healed", "farthest_move_of_the_struck_atom_Å": 1.79, "most_kinetic_energy_of_another_atom_eV": 1.6, "fs": 94, "steps": 44, "drift_in_energy_as_percent_of_the_kick": 2.9}, {"kick_eV": 17.2, "outcome": "no damage: the crystal healed", "farthest_move_of_the_struck_atom_Å": 2.0, "most_kinetic_energy_of_another_atom_eV": 2.0, "fs": 88, "steps": 46, "drift_in_energy_as_percent_of_the_kick": 2.9}, {"kick_eV": 20.6, "outcome": "no damage: the crystal healed", "farthest_move_of_the_struck_atom_Å": 2.22, "most_kinetic_energy_of_another_atom_eV": 2.4, "fs": 81, "steps": 49, "drift_in_energy_as_percent_of_the_kick": 2.0}, {"kick_eV": 24.8, "outcome": "no damage: the crystal healed", "farthest_move_of_the_struck_atom_Å": 2.42, "most_kinetic_energy_of_another_atom_eV": 5.4, "fs": 97, "steps": 58, "drift_in_energy_as_percent_of_the_kick": 1.6}, {"kick_eV": 29.7, "outcome": "no damage: the crystal healed", "farthest_move_of_the_struck_atom_Å": 2.74, "most_kinetic_energy_of_another_atom_eV": 8.9, "fs": 114, "steps": 68, "drift_in_energy_as_percent_of_the_kick": 1.5}, {"kick_eV": 32.6, "outcome": "no damage: the crystal healed", "farthest_move_of_the_struck_atom_Å": 2.86, "most_kinetic_energy_of_another_atom_eV": 10.7, "fs": 122, "steps": 73, "drift_in_energy_as_percent_of_the_kick": 1.6}, {"kick_eV": 35.7, "outcome": "damage (empty sites: 1 O; atoms between sites or sharing one: 2 O)", "farthest_move_of_the_struck_atom_Å": 3.11, "most_kinetic_energy_of_another_atom_eV": 12.3, "stored_energy_eV": 10.05, "fs": 290, "steps": 122, "drift_in_energy_as_percent_of_the_kick": 1.0}], "course_of_the_weakest_damaging_kick_in_r²SCAN": {"kick_eV": 35.7, "columns": ["fs", "the struck atom's distance from its site, Å", "its kinetic energy, eV", "the cell's potential energy, eV"], "rows": [[2.71, 0.56, 33.69, 2.03], [3.8, 0.77, 31.81, 3.9], [5.48, 1.09, 28.23, 7.34], [8.47, 1.61, 22.45, 12.18], [12.52, 2.24, 17.07, 15.87], [18.33, 2.75, 6.28, 14.94], [27.68, 2.99, 0.66, 20.29], [42.84, 3.08, 0.65, 23.92], [62.86, 3.09, 0.24, 27.06], [93.24, 2.93, 0.56, 21.41], [139.22, 3.08, 0.22, 21.59], [211.3, 3.03, 0.27, 18.64]], "highest_potential_energy": {"eV": 27.37, "as_percent_of_the_kick": 77, "fs": 66.0, "the_struck_atom's_distance_from_its_site_Å": 3.07}, "most_kinetic_energy_of_another_atom": {"element": "Mg", "eV": 12.29, "fs": 19.5}, "closest_approaches_Å": {"Mg–Mg": 2.02, "Mg–O": 1.26, "O–O": 1.21}, "error_of_the_PAW_files_for_two_free_atoms_that_close_as_percent_of_the_kick": {"Mg–O": 1.1, "O–O": 0.3}}, "what_it_leaves_in_r²SCAN": {"kick_eV": 35.7, "the_struck_atom_ends": "on another site of its own element, 2.9 Å from its start", "empty_sites": [{"element": "O", "from_the_struck_atom's_site_Å": 0.0}], "atoms_out_of_place": 2, "those_atoms": [{"atom": "another O (number 183)", "moved_Å": 2.42, "nearest_site": "O", "from_that_site_Å": 0.71, "from_the_nearest_empty_site_or_its_periodic_image_Å": 4.47, "shares_that_site_with_number": 107, "neighbours_Å": [["O", 1.42], ["Mg", 1.92], ["Mg", 1.92], ["Mg", 1.92]]}, {"atom": "another O (number 107)", "moved_Å": 0.7, "nearest_site": "O", "from_that_site_Å": 0.7, "from_the_nearest_empty_site_or_its_periodic_image_Å": 5.81, "shares_that_site_with_number": 183, "neighbours_Å": [["O", 1.42], ["Mg", 1.92], ["Mg", 1.92], ["Mg", 1.92]]}], "atoms_that_took_a_like_atom's_site": 1, "stored_energy_eV": 10.05, "stored_as_percent_of_the_kick": 28}, "energies_by_method": {"about": "Single points in VASP, without spin, on the r²SCAN structures from the kick of 35.7 eV, each less the perfect cell's energy in the same method. They show how far the methods agree on the energies behind the threshold, and aren't thresholds themselves.", "potential_energy_of_its_highest_frame": {"r²SCAN": {"eV": 27.37}, "PBEsol": {"eV": 25.89, "percent_over_r²SCAN": -5.4}, "RPBE": {"eV": 27.29, "percent_over_r²SCAN": -0.3}, "HSE06": {"eV": 27.33, "percent_over_r²SCAN": -0.1}, "with_other_settings": {"r²SCAN on four k-points": {"eV": 27.39, "percent_over_r²SCAN": 0.1}}, "the_methods_agree_on_its_sign": true}, "energy_stored_in_the_relaxed_damage": {"r²SCAN": {"eV": 10.05}, "PBEsol": {"eV": 9.31, "percent_over_r²SCAN": -7.3}, "RPBE": {"eV": 9.8, "percent_over_r²SCAN": -2.5}, "HSE06": {"eV": 9.67, "percent_over_r²SCAN": -3.7}, "with_other_settings": {"r²SCAN on four k-points": {"eV": 10.09, "percent_over_r²SCAN": 0.4}}, "the_methods_agree_on_its_sign": true}, "spin": "In r²SCAN, a start from parallel moments on the atoms around the damage finds no lower state with spin."}, "projectiles_from_r²SCAN's_threshold_for_any_damage": {"about": "The least energy with which each could hand a free atom of this element 34.2 eV, in one head-on collision. These aren't a real ion's thresholds: it loses energy on its way in and pushes on several atoms at once, but in a compound can hand on more by way of another element's atom.", "ions_eV": {"H": 153.0, "He": 53.4, "B": 35.5, "F": 34.5, "Ar": 41.9, "As": 59.0, "Xe": 88.3}, "electron_keV": 207.0}, "repeats": [{"method": "r²SCAN, with the damage watched for three times the usual time", "about": "Its search began at the main one's two deciding kicks, and has the same steps of 9.5%, so a smaller change may not show. Even two runs of one kick with the same settings can end differently, as tiny differences grow, so a change needn't come from what was altered.", "threshold_for_any_lasting_damage_eV": 34.2, "percent_over_the_main_one": 0, "kicks_that_left_no_damage_eV": [32.6], "kicks_that_left_damage_eV": [35.7]}], "structures": {"about": "Lengths are in Å, positions are Cartesian, and atoms are counted from 0.", "primitive_cell": {"symbols": ["Mg", "O"], "cell": [[0.0, 2.0975, 2.0975], [2.0975, 0.0, 2.0975], [2.0975, 2.0975, 0.0]], "positions": [[0.0, 0.0, 0.0], [2.0975, 2.0975, 2.0975]]}, "struck_atom_of_the_primitive_cell": 1, "supercell_in_primitive_vectors": [[5, -2, -3], [3, 3, -2], [4, -2, 2]], "struck_atom_of_the_supercell": {"number": 1, "starts_at": [2.098, 2.098, 2.098]}, "supercell_after_the_kick_of_35.7_eV": {"symbols": ["Mg", "O", "Mg", "O", "Mg", "O", "Mg", "O", "Mg", "O", "Mg", "O", "Mg", "O", "Mg", "O", "Mg", "O", "Mg", "O", "Mg", "O", "Mg", "O", "Mg", "O", "Mg", "O", "Mg", "O", "Mg", "O", "Mg", "O", "Mg", "O", "Mg", "O", "Mg", "O", "Mg", "O", "Mg", "O", "Mg", "O", "Mg", "O", "Mg", "O", "Mg", "O", "Mg", "O", "Mg", "O", "Mg", "O", "Mg", "O", "Mg", "O", "Mg", "O", "Mg", "O", "Mg", "O", "Mg", "O", "Mg", "O", "Mg", "O", "Mg", "O", "Mg", "O", "Mg", "O", "Mg", "O", "Mg", "O", "Mg", "O", "Mg", "O", "Mg", "O", "Mg", "O", "Mg", "O", "Mg", "O", "Mg", "O", "Mg", "O", "Mg", "O", "Mg", "O", "Mg", "O", "Mg", "O", "Mg", "O", "Mg", "O", "Mg", "O", "Mg", "O", "Mg", "O", "Mg", "O", "Mg", "O", "Mg", "O", "Mg", "O", "Mg", "O", "Mg", "O", "Mg", "O", "Mg", "O", "Mg", "O", "Mg", "O", "Mg", "O", "Mg", "O", "Mg", "O", "Mg", "O", "Mg", "O", "Mg", "O", "Mg", "O", "Mg", "O", "Mg", "O", "Mg", "O", "Mg", "O", "Mg", "O", "Mg", "O", "Mg", "O", "Mg", "O", "Mg", "O", "Mg", "O", "Mg", "O", "Mg", "O", "Mg", "O", "Mg", "O", "Mg", "O", "Mg", "O"], "cell": [[-10.4877, 4.1951, 6.2926], [2.0975, 2.0975, 12.5853], [0.0, 12.5853, 4.1951]], "positions": [[0.02, 0.15, 0.02], [2.18, 0.08, 0.0], [-0.01, 2.12, 2.13], [2.1, 4.21, 4.21], [-0.01, 6.27, 2.07], [2.09, 8.4, 4.19], [-2.1, 2.1, 4.2], [0.0, 4.2, 6.3], [0.0, 4.19, 4.2], [2.1, 6.3, 6.29], [0.0, 2.11, 6.3], [2.1, 4.2, 8.39], [-4.2, 4.19, 4.19], [-2.09, 6.29, 6.3], [-2.13, 6.27, 4.19], [0.0, 8.4, 6.29], [-0.02, 8.24, 4.18], [2.18, 10.49, 6.38], [-2.1, 4.2, 6.3], [0.0, 6.29, 8.39], [0.0, 6.28, 6.31], [2.1, 8.39, 8.4], [0.0, 4.19, 8.39], [2.1, 6.29, 10.48], [-6.26, 4.23, 6.3], [-4.18, 6.3, 8.39], [-4.19, 6.3, 6.29], [-2.09, 8.39, 8.39], [-2.1, 8.39, 6.28], [0.0, 10.49, 8.43], [0.01, 10.5, 6.44], [2.11, 12.59, 8.42], [-4.18, 4.2, 8.4], [-2.1, 6.29, 10.49], [-2.1, 6.29, 8.39], [0.0, 8.38, 10.49], [0.0, 8.38, 8.4], [2.1, 10.48, 10.49], [-2.1, 4.19, 10.49], [-0.01, 6.29, 12.58], [0.0, 6.29, 10.49], [2.1, 8.37, 12.56], [-0.01, 4.2, 12.58], [2.09, 6.3, 14.68], [-8.36, 6.32, 6.28], [-6.28, 8.4, 8.39], [-6.29, 8.4, 6.3], [-4.2, 10.49, 8.39], [-4.21, 10.49, 6.3], [-2.1, 12.59, 8.4], [-2.08, 12.59, 6.3], [-0.01, 14.71, 8.42], [-8.37, 4.19, 8.41], [-6.28, 6.3, 10.5], [-6.27, 6.3, 8.4], [-4.19, 8.39, 10.49], [-4.19, 8.39, 8.39], [-2.1, 10.48, 10.49], [-2.11, 10.49, 8.4], [0.0, 12.59, 10.49], [0.01, 12.62, 8.42], [2.1, 14.69, 10.49], [-6.28, 4.2, 10.5], [-4.19, 6.29, 12.59], [-4.19, 6.29, 10.49], [-2.1, 8.38, 12.58], [-2.1, 8.39, 10.49], [-0.01, 10.48, 12.56], [0.0, 10.48, 10.49], [2.1, 12.58, 12.55], [-4.19, 4.2, 12.59], [-2.1, 6.29, 14.68], [-2.1, 6.29, 12.58], [-0.01, 8.37, 14.67], [-0.01, 8.38, 12.58], [2.09, 10.41, 14.6], [-2.1, 4.19, 14.68], [-0.01, 6.29, 16.78], [-0.01, 6.29, 14.68], [2.09, 8.35, 16.78], [-8.38, 8.4, 8.39], [-6.29, 10.49, 10.49], [-6.29, 10.49, 8.39], [-4.2, 12.58, 10.48], [-4.19, 12.59, 8.39], [-2.1, 14.69, 10.49], [-8.38, 6.3, 10.51], [-6.29, 8.39, 12.59], [-6.29, 8.39, 10.49], [-4.2, 10.48, 12.58], [-4.2, 10.48, 10.49], [-2.12, 12.58, 12.56], [-2.11, 12.59, 10.48], [0.0, 14.69, 12.58], [-6.29, 6.3, 12.59], [-4.2, 8.39, 14.68], [-4.2, 8.39, 12.58], [-2.12, 10.48, 14.67], [-2.11, 10.48, 12.58], [-0.08, 12.58, 14.6], [-0.03, 12.58, 12.56], [2.1, 14.67, 14.69], [-4.2, 6.29, 14.68], [-2.12, 8.37, 16.78], [-2.11, 8.38, 14.67], [-0.08, 10.41, 16.77], [-0.02, 10.47, 14.67], [1.69, 12.18, 16.38], [-8.41, 12.58, 8.39], [-6.25, 14.68, 10.49], [-6.28, 14.68, 8.38], [-4.19, 16.78, 10.49], [-8.38, 10.48, 10.49], [-6.29, 12.58, 12.58], [-6.28, 12.58, 10.49], [-4.19, 14.68, 12.59], [-4.19, 14.68, 10.49], [-2.09, 16.78, 12.59], [-8.39, 8.4, 12.59], [-6.29, 10.49, 14.68], [-6.29, 10.49, 12.59], [-4.2, 12.58, 14.68], [-4.2, 12.58, 12.58], [-2.1, 14.68, 14.69], [-2.1, 14.68, 12.59], [0.0, 16.78, 14.68], [-8.39, 6.3, 14.67], [-6.29, 8.4, 16.77], [-6.29, 8.39, 14.68], [-4.2, 10.48, 16.78], [-4.2, 10.48, 14.68], [-2.14, 12.58, 16.78], [-2.12, 12.58, 14.65], [0.01, 14.67, 16.78], [0.0, 14.67, 14.68], [2.09, 16.82, 16.77], [-6.29, 6.29, 16.79], [-4.17, 8.41, 18.87], [-4.2, 8.38, 16.78], [-2.1, 10.49, 18.88], [-2.12, 10.46, 16.77], [0.01, 12.59, 18.87], [-0.15, 12.57, 16.76], [2.1, 14.76, 18.96], [-8.24, 14.69, 10.5], [-6.26, 16.79, 12.6], [-8.39, 12.61, 12.59], [-6.27, 14.68, 14.71], [-6.26, 14.69, 12.62], [-4.19, 16.78, 14.69], [-8.39, 10.49, 14.68], [-6.29, 12.58, 16.78], [-6.29, 12.59, 14.68], [-4.19, 14.68, 16.79], [-4.19, 14.68, 14.69], [-2.1, 16.78, 16.78], [-8.39, 8.4, 16.76], [-6.29, 10.5, 18.87], [-6.29, 10.49, 16.77], [-4.2, 12.59, 18.88], [-4.2, 12.58, 16.78], [-2.09, 14.68, 18.88], [-2.11, 14.69, 16.78], [-0.01, 16.79, 18.88], [-8.36, 14.69, 14.71], [-6.28, 16.78, 16.79], [-8.39, 12.58, 16.77], [-6.29, 14.68, 18.87], [-6.28, 14.68, 16.79], [-4.19, 16.78, 18.88], [-8.39, 10.49, 18.87], [-6.29, 12.58, 20.98], [-6.29, 12.59, 18.87], [-4.2, 14.69, 20.98], [-4.2, 14.68, 18.88], [-2.1, 16.78, 20.97], [-8.38, 16.78, 16.78], [-6.29, 18.88, 18.88], [-8.4, 14.65, 18.85], [-6.3, 16.78, 20.98], [-6.28, 16.78, 18.87], [-4.19, 18.87, 20.97], [-8.41, 16.76, 20.83], [-7.97, 17.19, 23.48]]}}, "run_times": ["r²SCAN relaxation of the crystal's own cell in VASP (2 atoms): 17 s on 16 vCPUs (AMD EPYC).", "r²SCAN relaxation in VASP (184 atoms): 409 s on 32 vCPUs (AMD EPYC).", "a leg of a r²SCAN trajectory in VASP, 15 runs (184 atoms): 358 to 3,778 s each on 32 vCPUs (AMD EPYC, Intel Xeon).", "r²SCAN relaxation after a trajectory, in VASP, 2 runs (184 atoms): 467 to 753 s each on 32 vCPUs (AMD EPYC).", "single points in VASP (r²SCAN, PBEsol, RPBE), 3 runs (184 atoms): 160 to 224 s each on 32 vCPUs (AMD EPYC, Intel Xeon).", "single point in VASP (r²SCAN), 4 runs (184 atoms): 165 to 448 s each on 32 vCPUs (AMD EPYC).", "single points in VASP (r²SCAN, HSE06), 3 runs (184 atoms): 754 to 866 s each on 32 vCPUs (AMD EPYC).", "r²SCAN single point in VASP, with Bader's charges by critic2 (184 atoms): 137 s on 32 vCPUs (AMD EPYC)."]}